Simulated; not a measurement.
{"formula": "PtSn", "space_group": "P6_3/mmc", "property": "relaxed structure and ground state", "method": {"name": "rev-vdW-DF2", "program": "VASP 6.6.1", "in_general": "The crystal is relaxed with density functional theory in VASP, a plane-wave PAW code, using rev-vdW-DF2, a nonlocal van der Waals functional, with spin. DFT starts from a learned potential's guess (PET-MAD or PET-OMat) where that lies near the starting structure, and from the starting structure too where the guess goes far. A few collinear magnetic orders are tried wherever a moment survives, and the relaxation keeps the starting symmetry unless such an order lowers it. All this is at 0 K, for perfectly ordered crystals, without zero-point energy, spin–orbit coupling or a Hubbard U. VASP gives the energies, forces and stresses, and our own optimiser moves the atoms and the cell, with the stress corrected for the finite cutoff."}, "structure": {"cell": {"a": 4.156, "c": 5.491}, "sites": [["Pt", "2a", 0, 0, 0], ["Sn", "2c", "1/3", "2/3", 0.25]], "relaxed_in": "rev-vdW-DF2", "starting_structure": "a measured one from the Crystallography Open Database", "before_relaxation": {"space_group": "P6_3/mmc", "cell": {"a": 4.108, "c": 5.45}, "sites": [["Pt", "2a", 0, 0, 0], ["Sn", "2c", "1/3", "2/3", 0.25]]}}, "values": {"volume_Å3_per_atom": 20.54, "density_g_per_cm3": 12.69, "formation_energy_eV_per_atom": -0.565, "band_gap_eV": 0.0, "magnetic_order": "none"}, "measured": ["Measured at an unlisted temperature: a = 4.108 Å and c = 5.450 Å (Durussel et al., Journal of Alloys and Compounds 215, 175, 1994; COD 1539840). The relaxed volume is 3.1% larger."], "notes_on_the_results": {"notes": ["Relaxed PtSn: space group P6_3/mmc, 4 atoms in the primitive cell, 20.54 Å³ per atom, 12.69 g/cm³", "Neighbours: Pt has 2 Pt at 2.75 Å and 6 Sn at 2.76 Å. Sn has 6 Pt at 2.76 Å. The shortest Sn–Sn distance is 3.65 Å.", "Formation energy: −0.565 eV per atom, from fcc Pt (space group Fm-3m) and grey Sn (space group Fd-3m).", "Magnetism: no moments. No lower state came from starting with parallel spins.", "Band gap (rev-vdW-DF2): none, so it is a metal. The density of states at the Fermi level, averaged over about 0.1 eV, is 0.38 per eV per atom."]}, "run_times": {"this_calculation": ["VASP, rev-vdW-DF2 single point, 3 runs (4 atoms, light settings): from 22 s (100 k-points, spin-polarised) to 40 s (384 k-points, spin-polarised) on 16 vCPUs, summing to 87 s.", "The learned potential PET-OMat, finite-difference Hessian to precondition DFT's relaxation, 2 runs (4 atoms): 8 to 11 s each on 4 vCPUs (AMD EPYC).", "VASP, rev-vdW-DF2 relaxation, 2 runs (4 atoms): 66 s (294 k-points, 3 steps) and 4.2 min (1,690 k-points, 4 steps) on 16 vCPUs (AMD EPYC).", "VASP, rev-vdW-DF2 single point with band energies (4 atoms, 700 k-points, bands at 146 k-points): 57 s on 16 vCPUs (AMD EPYC).", "Together these used 2.1 vCPU-hours."]}}